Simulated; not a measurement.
{"series": "Interstitial Pt at the dislocations of Si", "what_changes": "the dislocation", "about": "These values are gathered from the members' own records, and the series may have further members that aren't given here. A pair of members is compared in the methods that have both. The methods disagree on it if two put it in opposite orders, each by more than any stated margin, and it's otherwise too close to tell if one is within that margin. Signs are counted likewise. A percentage is null where the mean size is within the margin. Agreement between methods doesn't show that they're right.", "quantities": [{"quantity": "the binding energy at the best place found, with the Fermi level at mid-gap unless a note says otherwise, in eV (positive for attraction)", "methods_and_checks": ["Plane-wave PAW DFT, on periodic arrays of dislocations 1 to 4 nm apart. r²SCAN relaxed the structures, and the other methods are single points. This kind of calculation missed its small check against measurements. In Si, r²SCAN binds neutral O 44% and neutral B 90% more strongly than measured, and neutral Au 53% more weakly, though measurements average over sites. A weaker check of sites, mostly against images of nitride alloys, passed with 9 of 10: in eight cases in GaN, AlN and diamond (four from one experiment) r²SCAN puts the solute on the observed side of the core, as its size alone would, and in GaN it picks the dislocation that gathers more Al, but not the one that gathers more Mg. Binding energies in other hosts, and the charge levels, are unchecked."], "members": [{"member": "30° Shockley partial", "r²SCAN": 1.23, "HSE06": 1.22, "dielectric-dependent r²SCAN hybrid": 1.25}, {"member": "90° Shockley partial (double period)", "r²SCAN": 1.23, "HSE06": 1.22, "dielectric-dependent r²SCAN hybrid": 1.24}, {"member": "90° Shockley partial (single period)", "note": "Its record lists doubts.", "r²SCAN": 1.2, "HSE06": 1.17, "dielectric-dependent r²SCAN hybrid": 1.21}, {"member": "Frank partial of interstitial type", "r²SCAN": 1.91, "HSE06": 1.87, "dielectric-dependent r²SCAN hybrid": 1.9}, {"member": "Frank partial of vacancy type", "r²SCAN": 2.0, "HSE06": 1.9, "dielectric-dependent r²SCAN hybrid": 1.94}, {"member": "perfect 60° dislocation (glide set)", "note": "In r²SCAN the clean cell would itself take up charge at that Fermi level, so the neutral line isn't the true reference there.", "r²SCAN": 1.46, "HSE06": 1.42, "dielectric-dependent r²SCAN hybrid": 1.44}, {"member": "Lomer edge dislocation", "note": "Its record lists doubts.", "r²SCAN": 1.49, "HSE06": 1.47, "dielectric-dependent r²SCAN hybrid": 1.5}, {"member": "perfect screw dislocation (glide set)", "r²SCAN": 1.53, "HSE06": 1.51, "dielectric-dependent r²SCAN hybrid": 1.51}], "agreement": {"margin": 0.03, "all methods": {"on_each_member's_sign": {"agree": 8, "disagree": 0}, "on_each_pair's_order": {"agree": 22, "disagree": 0, "too_close_to_tell": 6}}, "HSE06 against r²SCAN": {"on_each_member's_sign": {"agree": 8, "disagree": 0}, "on_each_pair's_order": {"agree": 23, "disagree": 0, "too_close_to_tell": 5}, "mean_difference": -0.0338, "mean_absolute_difference_as_percent_of_the_mean_size": 2.2, "mean_absolute_difference_in_changes_between_members_as_percent_of_their_mean_size": 8.6}, "dielectric-dependent r²SCAN hybrid against r²SCAN": {"on_each_member's_sign": {"agree": 8, "disagree": 0}, "on_each_pair's_order": {"agree": 23, "disagree": 0, "too_close_to_tell": 5}, "mean_difference": -0.0075, "mean_absolute_difference_as_percent_of_the_mean_size": 1.3, "mean_absolute_difference_in_changes_between_members_as_percent_of_their_mean_size": 8.3}}}]}